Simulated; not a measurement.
{"formula": "Sr2HoRuO6", "space_group": "P2_1/c", "property": "orbital make-up of the electronic states", "method": {"name": "r²SCAN, with Löwdin's projections of the states", "program": "our DFT code", "known_error": "In our tests on 61 crystals, our DFT code and VASP agreed within 0.05 eV on a centre and 1 point on a share nine times in ten, but another choice of orbitals often changes a share by 10 to 60% of itself, and typically moves a centre by 0.1 eV, or by 0.3 for an early metal's d and 0.7 for a metal's p."}, "notes": ["Our DFT code projects the states on free atoms' orbitals, made orthogonal by Löwdin's method, and our own script averages over energy, so counts and shares are approximate.", "A shell's centre is the mean energy of the middle 80% of its filled states, over all its element's atoms, and its marks are the means around their 10% and 90% points. Its count includes its share of the bonds, so a formally empty shell has one too.", "What a shell has below the lowest energy that is counted, as in the 2s bands of N, O and F, is left out, so its count can be short.", "Energies are from the valence-band top, and states are counted down to −12 eV. A shell may have gaps between its marks, so its centre is a mean and needn't be a level. Weight in a distant band can pull a mark far out, and the centre too.", "The shares of the highest filled and the lowest empty state are means over any states that are degenerate with them. Those within 0.3 eV can differ, since a flatter band nearby can outweigh that state.", "The rest of the states lies in shells that aren't named, such as most elements' outer s, or in no orbital, as between the atoms. Most metals' empty p shells aren't projected on, so their neighbours' counts and shares take in part of that weight.", "The empty d shell of Sr is projected on for the shares, and not for the counts.", "The d shells of Sr and Ho are wide enough to take in part of the neighbours' states, so their weight in the filled states can be too high.", "The remaining notes are on the crystal's structure and ground state.", "Ho is calculated as trivalent, with its 4f electrons held in the core, so their moment and levels are left out. Its PAW file is pslibrary's, regenerated with an added f projector that was set by agreement with VASP.", "r²SCAN can choose the wrong magnetic order, or give one to a crystal that really has none."], "caution": "The crystal's structure or ground state is in some doubt; see the notes after the results.", "structure": {"cell": {"a": 5.757, "b": 5.79, "c": 9.953, "beta": 125.02}, "sites": [["Sr", "4e", 0.2579, 0.0323, 0.7508], ["Ho", "2a", 0, 0, 0], ["Ru", "2d", 0.5, 0, 0.5], ["O", "4e", 0.1955, 0.0161, 0.2659], ["O", "4e", 0.2687, 0.7015, 0.0366], ["O", "4e", 0.3392, 0.2303, 0.038]], "relaxed_in": "r²SCAN", "starting_structure": "a measured one from the Crystallography Open Database"}, "values": {"filled_shells": {"Ho 5d": {"electrons_per_atom": 1.4, "centre_eV": -3.09, "lower_mark_eV": -5.4, "upper_mark_eV": -1.4}, "Ru 4d": {"electrons_per_atom": 5.5, "centre_eV": -4.18, "lower_mark_eV": -5.6, "upper_mark_eV": -0.3}, "O 2p": {"electrons_per_atom": 5.0, "centre_eV": -2.53, "lower_mark_eV": -5.0, "upper_mark_eV": -1.0}}, "shares_within_0.3_eV_of_the_valence_band_top_percent": {"O 2p": 55, "Ru 4d": 38, "Sr 4d": 3, "Ho 5d": 1, "the rest": 3}, "shares_within_0.3_eV_of_the_conduction_band_bottom_percent": {"Ru 4d": 66, "O 2p": 21, "Ho 5d": 9, "Sr 4d": 3, "the rest": 2}, "shares_of_the_highest_filled_state_percent": {"O 2p": 56, "Ru 4d": 38, "Sr 4d": 3, "Ho 5d": 1, "the rest": 2}, "shares_of_the_lowest_empty_state_percent": {"Ru 4d": 69, "O 2p": 15, "Ho 5d": 12, "Sr 4d": 3, "the rest": 2}}, "ground_state": {"method": "r²SCAN", "program": "our DFT code", "energy_above_hull_meV_per_atom": 0, "magnetic_order_without_4f_moments": "antiferromagnetic"}, "notes_on_the_results": {"notes": ["The remaining notes are on the crystal's structure and ground state.", "Without a U, the gap in r²SCAN of a compound with moments on an open d shell can be several times too narrow.", "The ground state leaves out spin–orbit coupling, which is strong on Ru, and can change or remove the moments, and with them the order and any gap."]}, "run_times": {"this_property": ["Our DFT code, r²SCAN single point with density of states, 2 runs (20 atoms, 75 k-points, 700-point k-mesh for the density of states, spin-polarised): 2.3 to 2.4 min each on 16 vCPUs (AMD EPYC).", "Of these, the runs added for the analysis of the shells (methods run: r²SCAN) used 37 vCPU-minutes.", "Of these, the runs added for the analysis of the band edges (methods run: r²SCAN) used 39 vCPU-minutes.", "A calculation may also rest on runs that weren't added for it."]}}